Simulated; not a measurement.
{"formula": "Sc6IrO12", "space_group": "R-3", "property": "magnetic ground state among collinear orders", "method": {"name": "r²SCAN", "program": "dft", "known_error": "On insulators without a U in our tests, it told rightly whether a magnet has a net moment or is an antiferromagnet in 124 of 135, missed measured ordered moments by 0.4 μB on average, and gave an order to 9 of 22 that really have none."}, "notes": ["The moments are spins alone, and a site's is that within a sphere whose radius is about 0.4 of its atom's shortest bond. That holds only a third to three quarters of a 4d or 5d ion's spin.", "A label such as O1 counts that element's sites, in the structure's order.", "The values with spin–orbit coupling rest on a further run, with no atom moved and the spins started along c. All the others leave it out.", "With spin–orbit coupling a gap in r²SCAN is usually too narrow, so it needn't be nearer the real one than the gap without.", "The magnetic orders were compared without spin–orbit coupling, which is strong on Ir, and can change which is lowest."], "caution": "Some of these results are doubtful; see the notes after them.", "structure": {"cell": {"a": 9.237, "c": 8.721}, "sites": [["Sc", "18f", 0.0343, 0.2498, 0.64], ["Ir", "3a", 0, 0, 0], ["O", "18f", 0.0271, 0.188, 0.8815], ["O", "18f", 0.0252, 0.2177, 0.3953]], "relaxed_in": "r²SCAN", "starting_structure": "a calculated one from the Alexandria database"}, "values": {"magnetic_order": "antiferromagnetic", "kind_of_order_is_decided_in_this_method": true, "net_moment_μB_per_formula_unit": 0.0, "site_moments_μB": {"Ir": [1.18, -1.18], "O1": [0.17, -0.17]}, "with_spin_orbit": {"sizes_of_spin_moments_μB": {"Ir": 1.11, "O": {"from": 0.0, "to": 0.16}}}, "without_it_on_the_same_k_points": {"sizes_of_spin_moments_μB": {"Ir": 1.18, "O": {"from": 0.0, "to": 0.17}}}, "list_of_orders": [{"order": "the ground state's order (spins opposed in 1/3 of the Ir–Ir pairs at 6.07 Å)", "energy_meV_per_magnetic_atom": -4.5}, {"order": "spins opposed in all of the Ir–Ir pairs at 6.07 Å", "energy_meV_per_magnetic_atom": -3.9}, {"order": "spins opposed in 2/3 of the Ir–Ir pairs at 6.07 Å", "energy_meV_per_magnetic_atom": -3.7}, {"order": "parallel spins", "energy_meV_per_magnetic_atom": 0}]}, "ground_state": {"method": "r²SCAN", "program": "dft", "energy_above_hull_meV_per_atom": 4}, "notes_on_the_results": {"notes": ["By their coarse meshes of k-points, the list's energies can be several meV off.", "Spins are opposed in 1/3 of the Ir–Ir pairs at 6.07 Å and in 2/3 at 7.89 Å. The spins form alternating (101) layers, 5.9 Å apart.", "This is the lowest state found from five collinear starts. The list's distances and energies, per Ir, are from rougher runs with fewer k-points, on the structure relaxed from parallel spins. With the full k-points, and relaxed only where that promised a gain, this state lies 4.5 meV per Ir below parallel spins. The list leaves out the state without moments, which lies at +760.", "The ground state's band edges weren't searched for again with spin–orbit coupling, so its gap with that may be too wide.", "Without a U, the gap in r²SCAN of a compound with moments on an open d shell can be several times too narrow."]}}